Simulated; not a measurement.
{"property": "XPS core-level shifts at a defect", "host": "monoclinic HfO₂", "formula": "HfO2", "space_group": "P2_1/c", "defect": "Ba on a site of Hf next to Ta on a site of Hf", "symbol": "Ba_Hf–Ta_Hf(-1)", "charge": -1, "series": ["Core-level shifts of Ba in monoclinic HfO₂", "Core-level shifts of Ta in monoclinic HfO₂", "Core-level shifts of the host's atoms around a guest on a site of Hf next to Ta on a site of Hf in monoclinic HfO₂"], "method": "Every value is calculated by DFT, and not measured, in the plane-wave PAW program VASP 6.6.1. The cell has 144 sites, on a lattice from r²SCAN in our DFT code, with one mean-value k-point, a cutoff of 410 eV and the PAW files Ba_sv, Hf_sv_GW, O and Ta_pv. The start is the lowest state of this charge in an earlier search of many sites, shapes and spins, in r²SCAN and HSE06. Its relaxation is in the meta-GGA r²SCAN, as a closed shell. That state's bonds, charges and core levels are used to choose at most three atoms, within 5.5 Å of the defect. On that structure, r²SCAN, the screened hybrid HSE06 and the GGA PBEsol give each one's binding energy as the difference of two total energies (ΔSCF), without and with a whole core hole. Its electron leaves the cell, the valence electrons relax, and the atoms and the other core electrons are held. The hole has no spin, and there is no spin–orbit coupling. Such an energy holds a constant of the PAW file, so only its shift is given, from a reference in the same supercell. Our own code aligns each cell with the perfect one by its far atoms' core levels, and takes out the potential of a charged defect's images, as Kumagai and Oba's point charges (Phys. Rev. B 89, 195205) in the crystal's calculated static permittivity. Bader charges are from critic2, with the smooth valence density summed in the whole density's basins, so they can differ from all-electron ones. The warm-ups start from neutral atoms' density, which in a charged cell draws a harmless warning from VASP's mixer (BRMIX).", "definitions": "A positive shift is to a higher binding energy. It's that between two peaks of one sample, with one Fermi level, in the limit of few defects. A defect that moves the Fermi level also moves all the peaks together, which isn't counted. A charged defect's own potential is counted, with no screening by free carriers or by a nearby defect of the other sign. The initial-state part is from the Kohn–Sham core level in the ground state, and the screening part is the rest, which is negative where the electrons screen the hole better than at the reference. The final state is the one that an SCF with a closed shell reached, and there are no satellites, widths or intensities. Few atoms lie beside a dilute defect, so a shift doesn't show that its peak could be seen. A small v is a vacancy.", "lab_check": "This method missed its lab check, whose mark was a mean miss of 25%. On 36 shifts of a host's atom with one or two known bonds changed, r²SCAN's mean miss was 0.63 eV, or 56% of the measured shifts' mean size (59% in HSE06 and 52% in PBEsol). Of the 34 that were measured at 0.3 eV or more, it gave 33 the right sign and 1 almost no shift, but it gave the smaller shift of Si–H in silicon the wrong sign. All are lines of O, C, Si, Ge or As, so no metal's line was checked, and none was measured at a lone defect in a bulk crystal. They are of the same bond at a surface, at an interface or in a film, where its strain, screening and charge differ. Our shift was too large in 13 of the 14 where our defect was charged (mostly O–H), and too small in 15 of the 22 where it was neutral. On 6 shifts between two forms of a guest, mostly in heavily doped or implanted samples, r²SCAN's mean miss was 2.55 eV (89%), with every sign right. Most of that miss is from two shifts in SiO₂ between forms of opposite charge, which it made about 2.5 times too large.", "known_error": "In our tests in r²SCAN, a cell about twice as large moved 35 shifts at 16 charged defects by a mean 0.02 eV (1.5% of their mean size) and at most 0.08, and 12 shifts at 6 neutral ones by a mean 0.04 eV (6%) and at most 0.15, at a deep defect in silicon. A cutoff of 600 eV with harder PAW files for the light elements moved 20 shifts by a mean 0.01 eV (0.7%). Like atoms' core levels in the perfect cells differ by up to 0.04 eV, and mostly by under 0.01, so a shift of under 0.1 eV means little. Searching 61 defects again, with three times the random moves, found a lower state at 7 of their 183 stable charges (4%).", "notes": ["In our test on one pair of gas molecules, the frozen core of this PAW file for Ta made the Ta 4f shift 16% larger than all-electron ΔSCF's in PySCF."], "lines": [{"line": "Ba 3d", "atom": "Ba1", "which": "the defect's own Ba", "neighbours_in_r²SCAN": "7 O at 2.36 to 2.59 Å", "Bader_charge_in_r²SCAN_e": 1.57, "against": "the line of Ba_Hf(-2) in the same crystal", "shift_eV": {"r²SCAN": 0.27, "HSE06": 0.27, "PBEsol": 0.27}, "agreement_between_methods": "The three methods agree on the sign. They span 0.00 eV, or 0% of their mean size.", "parts_in_r²SCAN_eV": {"initial_state": 0.27, "screening": 0.0}, "alignment_and_images_included_in_r²SCAN_eV": 0.13, "reference_sites_in_r²SCAN": [{"neighbours": "7 O at 2.36 to 2.61 Å", "Bader_charge_e": 1.56}]}, {"line": "Ta 4f", "atom": "Ta2", "which": "the defect's own Ta", "neighbours_in_r²SCAN": "7 O at 1.90 to 2.27 Å", "Bader_charge_in_r²SCAN_e": 2.9, "against": "the line of Ta_Hf(+1) in the same crystal", "shift_eV": {"r²SCAN": -0.72, "HSE06": -0.74, "PBEsol": -0.7}, "agreement_between_methods": "The three methods agree on the sign. They span 0.04 eV, or 6% of their mean size.", "parts_in_r²SCAN_eV": {"initial_state": -0.73, "screening": 0.01}, "alignment_and_images_included_in_r²SCAN_eV": -0.38, "reference_sites_in_r²SCAN": [{"neighbours": "7 O at 1.94 to 2.21 Å", "Bader_charge_e": 2.94}]}, {"line": "O 1s", "atom": "O4", "which": "the O whose bonds the defect changes most, or one of several such, which is on or near a site of its own, 1.9 Å from the nearest part of the defect", "neighbours_in_r²SCAN": "1 Ta at 1.93 Å, 1 Hf at 1.97 Å, 1 O at 2.32 Å and 1 Ba at 2.36 Å", "Bader_charge_in_r²SCAN_e": -1.24, "against": "the line of O on the same kind of site in the perfect crystal", "shift_eV": {"r²SCAN": -0.22, "HSE06": -0.21, "PBEsol": -0.21}, "shift_from_the_mean_line_of_all_its_sites_eV": {"r²SCAN": -0.46, "HSE06": -0.46, "PBEsol": -0.45}, "agreement_between_methods": "The three methods agree on the sign. They span 0.01 eV, or 5% of their mean size.", "parts_in_r²SCAN_eV": {"initial_state": -0.15, "screening": -0.07}, "alignment_and_images_included_in_r²SCAN_eV": -0.25, "reference_sites_in_r²SCAN": [{"share": 0.5, "neighbours": "4 Hf at 2.14 to 2.25 Å", "Bader_charge_e": -1.35, "shift_from_the_mean_eV": 0.24}, {"is_this_atom's": true, "share": 0.5, "neighbours": "3 Hf at 2.04 to 2.14 Å", "Bader_charge_e": -1.29, "shift_from_the_mean_eV": -0.24}]}], "structure_in_r²SCAN": {"shape": "One Ba lies on a 7-fold site of Hf, with 7 O at 2.36 to 2.59 Å. One Ta lies on a 7-fold site of Hf, with 7 O at 1.90 to 2.27 Å. Those two atoms are 3.39 Å apart.", "largest_force_eV_per_Å": 0.04, "triplet_above_the_closed_shell_at_this_structure_and_k_point_eV": 4.17, "nearest_and_most_shifted_atoms": {"columns": "atom, x, y and z (Å from the defect's middle), Bader charge (e), and initial-state shift (eV; Ba 3d, Hf 4f, O 1s and Ta 4f) from its own site in the perfect crystal, or for one of the defect's own atoms from its reference", "rows": ["Ba1 -1.188 0.147 -1.197 +1.57 +0.27", "Ta2 1.188 -0.147 1.197 +2.90 -0.73", "O3 -0.369 0.941 1.120 -1.22 +0.02", "O4 0.866 -0.841 -0.572 -1.24 -0.15", "O5 -0.004 -1.602 1.804 -1.26 +0.30", "O6 1.854 1.326 2.519 -1.33 +0.09", "O7 2.250 -1.131 2.743 -1.33 +0.20", "O8 2.991 -1.165 0.294 -1.32 -0.64", "O9 2.225 1.435 -0.051 -1.35 -0.12", "O10 -0.149 2.199 -1.810 -1.27 -0.91", "O11 -2.190 -1.396 -2.744 -1.33 -0.62", "O12 -2.597 -1.424 0.213 -1.33 -0.51", "O13 -2.569 1.491 -2.895 -1.35 -0.69", "O14 -2.985 1.535 0.056 -1.35 -0.61", "Hf15 0.717 -2.286 3.732 +2.64 -0.09", "O16 0.781 -1.567 -3.343 -1.31 +0.01", "Hf17 1.615 2.949 -1.533 +2.61 -0.42", "O18 -4.451 -1.537 -3.396 -1.28 -0.49"]}, "references": {"Ba_Hf(-2)": "One Ba lies on a 7-fold site of Hf, with 7 O at 2.36 to 2.61 Å.", "Ta_Hf(+1)": "One Ta lies on a 7-fold site of Hf, with 7 O at 1.94 to 2.21 Å."}, "primitive_cell_Å": ["5.1136 0.0000 -0.0068", "0.0000 5.1816 0.0000", "-0.8647 0.0000 5.2237"], "supercell_matrix": [[-1, 2, -1], [1, 2, 1], [2, -1, -1]], "nearest_image_Å": 12.4}, "run_times": ["r²SCAN relaxation in VASP, with core levels and a triplet's single point, 3 runs (144 atoms): 756 to 2,510 s each on 16 vCPUs (AMD EPYC, Intel Xeon).", "r²SCAN relaxation of the perfect cell in VASP, with core levels and Bader charges (144 atoms): 341 s on 16 vCPUs (AMD EPYC).", "r²SCAN single point in VASP, and its Bader charges in critic2, 4 runs (144 atoms): 268 to 318 s each on 16 vCPUs (AMD EPYC, Intel Xeon).", "r²SCAN single points without a core hole and with each, in VASP, from a semilocal warm-up, 4 runs (144 atoms): 470 to 891 s each on 16 vCPUs (AMD EPYC, Intel Xeon).", "HSE06 single point without a core hole, in VASP, from a semilocal warm-up, 4 runs (144 atoms): 1,096 to 2,097 s each on 16 vCPUs (AMD EPYC, Intel Xeon).", "HSE06 single point with a core hole, in VASP, from a semilocal warm-up, 7 runs (144 atoms): 1,254 to 2,184 s each on 16 vCPUs (AMD EPYC, Intel Xeon).", "PBEsol single points without a core hole and with each, in VASP, from a semilocal warm-up, 4 runs (144 atoms): 282 to 728 s each on 16 vCPUs (AMD EPYC, Intel Xeon).", "PBEsol single point without a core hole, in VASP, from a semilocal warm-up (144 atoms): 222 s on 16 vCPUs (AMD EPYC)."]}